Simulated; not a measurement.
{"formula": "NiSi", "space_group": "Pm-3m", "property": "Seebeck coefficient against doping and temperature", "of": {"carriers": "holes"}, "method": {"name": "Boltzmann equation at a constant relaxation time, on r²SCAN's bands with spin–orbit coupling", "program": "The DFT code and BoltzTraP2 26.3.1", "known_error": "In our tests on six undoped semimetals at 300 K, it had the wrong sign in four, and missed the measured coefficients by 9 to 177 μV/K. In later tests with the DFT code on ScAs and WSi₂, whose bands overlap by over 1 eV, it had the right signs, and missed their small coefficients by up to 7 μV/K. Our only test on a doped crystal whose bands overlap by over 0.1 eV in r²SCAN was Cu₃SbSe₄, which is really a semiconductor, and there it missed measured coefficients by up to 340 μV/K."}, "notes": ["Each mass is that of one parabolic band with as many holes and the same conductivity or Seebeck coefficient. Those are of the holes alone, and count the undoped crystal's own among them.", "While one sign of carrier conducts, the coefficient depends on how the relaxation time changes with energy, and not on its length. The second set of values has scattering in proportion to the density of states, which in doped crystals missed measurements by more, nearly always falling short, and sometimes had the wrong sign. Among undoped semimetals it had the measured sign in CoSi, NbP, NbAs, TaAs and ScAs, but on r²SCAN's bands not in Fe₂VAl.", "Doping only moves the Fermi level in the static crystal's bands, which is crude at 10²¹ per cm³. Phonon drag and polarons are left out, and whether the crystal can be so doped or so heated isn't calculated."], "caution": "Some of these results are doubtful; see the notes after them.", "values": {"seebeck_coefficient_microvolt_per_K": null}, "structure": {"cell": {"a": 2.8}, "sites": [["Ni", "1a", 0, 0, 0], ["Si", "1b", 0.5, 0.5, 0.5]], "relaxed_in": "r²SCAN", "starting_structure": "a calculated one from the Materials Cloud three-dimensional crystals database, as copied in the data set Massive Atomic Diversity"}, "ground_state": {"method": "r²SCAN", "program": "dft", "energy_above_hull_meV_per_atom": 239, "magnetic_order": "none"}, "notes_on_the_results": {"notes": ["The interpolation puts a band edge 126 meV beyond every calculated level, which is more than our check allows. So the figures are only a guide, and aren't counted as this crystal's values.", "The undoped crystal's own electrons and holes change the coefficient by 10 μV/K or more up to 10²⁰ per cm³ at 300 K, up to 10²¹ at 600 K and up to 10²¹ at 900 K, and the second set's often at heavier doping and lower temperature too. Those values hang on the overlap, and on giving electrons and holes the same relaxation time.", "The bands have an overlap of 3.16 eV, against an overlap of 3.40 eV without spin–orbit coupling. A narrow gap or an overlap can change much with the method, and these results with it.", "Within 0.3 eV of their top, the valence bands have maxima at Γ (one valley).", "BoltzTraP2 interpolated the bands from 630 k-points that symmetry leaves distinct, and misses further points in and around the overlap by about 11 meV.", "If the real crystal has a gap, even HSE06 may leave it too narrow or closed, since the structure was relaxed without one, which can move the bonds that set it.", "The undoped values hang on the overlap, and the coefficient above all on the assumption that electrons and holes have the same relaxation time.", "The highest power factor is sought among the dopings of 10¹⁷ to 10²¹ per cm³ that give the coefficient the carriers' own sign, and leave the Fermi level within 0.5 eV of the overlap. At 300 and 600 K it is still rising at one of those limits. At 300, 600 and 900 K its coefficient is under 100 μV/K in size, so the carriers' own conduction of heat would leave a poor thermoelectric.", "The remaining notes are on the crystal's structure and ground state.", "The crystal lies 239 meV per atom above another structure of this formula, a measured one (COD 2300558) in space group Pnma."]}, "run_times": {"this_property": ["r²SCAN+SOC single point with band energies, 4 runs (2 atoms, 2,916 k-points): from 7 s (bands at 84 k-points) to 11 s (bands at 255 k-points) on 4 vCPUs (AMD EPYC), summing to 35 s.", "BoltzTraP2, band interpolation and Boltzmann transport (2 atoms, 7 bands, 630 irreducible k-points): 2.5 min on 4 vCPUs (AMD EPYC).", "BoltzTraP2, band interpolation and search for valleys (2 atoms, 7 bands, 630 irreducible k-points): 2.1 min on 4 vCPUs (AMD EPYC).", "Together these used 21 vCPU-minutes."]}}